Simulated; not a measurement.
{"formula": "ThTe3", "space_group": "P2_1/m", "property": "effective masses", "method": {"name": "r²SCAN+rVV10 without spin–orbit coupling or phonons, as the bare bands' conductivity masses, averaged over each edge's carriers at 300 K", "program": "The DFT code and BoltzTraP2 26.3.1", "known_error": "We have no test on the bands of thorium, whose masses depend strongly on the functional."}, "notes": ["The layers lie in the ab plane.", "A carrier's mass is the harmonic mean over directions.", "The distance to the next band is the least at one k-point, among the states within 0.1 eV of the edge.", "In reality an actinide's 5f bands are much changed by spin–orbit coupling and by correlation, which are left out, so the figures for any edge that is made of them are only a rough guide.", "Coordinates of k are in the reciprocal axes of the conventional cell.", "The remaining notes are on the crystal's structure and ground state.", "Without spin–orbit coupling, a narrow gap in r²SCAN+rVV10 of a compound of Sb, Te, Hg or Tl can be too wide as well as too narrow.", "With spin–orbit coupling a gap in r²SCAN+rVV10 is usually too narrow, so it needn't be nearer the real one than the gap without."], "structure": {"cell": {"a": 6.216, "b": 4.414, "c": 10.506, "beta": 97.71}, "sites": [["Th", "2e", 0.2148, 0.25, 0.341], ["Te", "2e", 0.0549, 0.25, 0.8314], ["Te", "2e", 0.6137, 0.25, 0.8437], ["Te", "2e", 0.7351, 0.25, 0.4367]], "relaxed_in": "r²SCAN+rVV10", "starting_structure": "a calculated one from the Materials Project"}, "values": {"electron_mass_mₑ": 0.33, "electron_masses_by_direction_mₑ": {"at 3° from a": 0.12, "at 3° from the normal to the ab plane": 2.7, "along b": 7.5}, "electron_mass_within_layers_mₑ": 0.23, "electron_density_of_states_mass_mₑ": 1.2, "effective_density_of_conduction_states_at_300_K_per_cm3": 3.4e+19, "conduction_bottom_at": "zone-boundary point k = (0.5, 0, 0)", "distance_to_the_next_conduction_band_eV": 0.19, "hole_mass_mₑ": 1.2, "hole_masses_by_direction_mₑ": {"at 25° from a": 0.88, "along b": 1.2, "along [101]": 1.8}, "hole_mass_within_layers_mₑ": 1.1, "hole_density_of_states_mass_mₑ": 1.9, "effective_density_of_valence_states_at_300_K_per_cm3": 6.7e+19, "valence_top_at": "near k = (0.29, 0, −0.08)", "distance_to_the_next_valence_band_eV": 0.01}, "ground_state": {"method": "r²SCAN+rVV10", "program": "dft", "energy_above_hull_meV_per_atom": 0, "magnetic_order": "none"}, "run_times": {"this_property": ["r²SCAN+rVV10 single point with band energies, 6 runs (8 atoms, 80 k-points): from 8 s (bands at 56 k-points) to 15 s (bands at 320 k-points) on 16 vCPUs (AMD EPYC), summing to 75 s.", "r²SCAN+rVV10 single point with band energies (8 atoms, 80 k-points, bands at 1 k-point): 12 s on 4 vCPUs (AMD EPYC).", "BoltzTraP2, band interpolation and Boltzmann transport (8 atoms, 8 bands, 746 irreducible k-points): 42 s on 4 vCPUs (Intel Xeon).", "Together these used 24 vCPU-minutes."]}}